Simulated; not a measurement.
{"formula": "SrPdZnSb2", "space_group": "P4/nmm", "property": "relaxed structure and formation energy", "method": {"name": "r²SCAN", "program": "dft", "known_error": "On compounds other than oxides and halides in our tests, it missed measured formation enthalpies by 0.06 eV per atom and volumes by 1.6% on average. Its competing phases and elements may have used any of our builds. Put on one zero, their energies agreed within 0.13 meV per atom in nine of ten, but about one magnetic run in fifty ended in another state."}, "notes": ["A learned potential took the relaxation's first steps, and DFT finished it. No distortion of lower symmetry was looked for, except any that an order of spins or orbitals brings, so the crystal may be unstable against one.", "The values with spin–orbit coupling rest on a further run, with no atom moved. All the others leave it out.", "The hull is built from a list of measured and predicted phases of these elements, in the same method. Most of those were relaxed by a learned potential and then loosely by DFT, which in a few left the potential's cell as it was.", "In our tests the cohesive energies of 22 transition metals missed by 0.4 eV per atom on average, and a compound carries its elements' errors in proportion.", "The states at the Fermi level are averaged over about 0.1 eV.", "A label such as Sb1 counts that element's sites, in the structure's order.", "Our list of phases has no other structure of this formula, so none was compared."], "structure": {"origin_choice": 2, "cell": {"a": 4.633, "c": 11.296}, "sites": [["Sr", "2c", 0.25, 0.25, 0.2577], ["Pd", "2c", 0.25, 0.25, 0.6298], ["Zn", "2a", 0.75, 0.25, 0], ["Sb", "2b", 0.75, 0.25, 0.5], ["Sb", "2c", 0.25, 0.25, 0.8664]], "relaxed_in": "r²SCAN", "before_relaxation": {"source": "a calculated one from the Open Quantum Materials Database", "space_group": "P4/nmm", "origin_choice": 2, "cell": {"a": 4.667, "c": 11.321}, "sites": [["Sr", "2c", 0.25, 0.25, 0.2562], ["Pd", "2c", 0.25, 0.25, 0.6308], ["Zn", "2a", 0.75, 0.25, 0], ["Sb", "2b", 0.75, 0.25, 0.5], ["Sb", "2c", 0.25, 0.25, 0.8662]]}}, "values": {"formation_energy_eV_per_atom": -0.691, "energy_above_hull_meV_per_atom": 43, "cohesive_energy_eV_per_atom": 3.18, "band_gap_eV": 0.0, "states_at_fermi_level_per_eV_per_atom": 0.2, "unenhanced_sommerfeld_coefficient_mJ_per_K2_per_mol_of_atoms": 0.47, "density_g_per_cm3": 6.89, "volume_Å3_per_atom": 24.24, "magnetic_order": "none", "formation_energy_with_spin_orbit_eV_per_atom": -0.687, "band_gap_with_spin_orbit_eV": 0.0, "states_at_fermi_level_with_spin_orbit_per_eV_per_atom": 0.2, "dimensions_of_bonding": 3, "is_polar": false, "nearest_neighbours_Å": {"Pd–Sb": 2.67, "Zn–Sb": 2.76, "Sr–Pd": 3.51}, "neighbours": {"Sr": "4 Pd at 3.51 Å, 8 Sb (4 at 3.56 and 4 at 3.59 Å) and 4 Zn at 3.72 Å", "Pd": "5 Sb (1 at 2.67 and 4 at 2.74 Å) and 4 Sr at 3.51 Å", "Zn": "4 Sb at 2.76 Å, 4 Zn at 3.28 Å and 4 Sr at 3.72 Å", "Sb1": "4 Pd at 2.74 Å, 4 Sb at 3.28 Å and 4 Sr at 3.59 Å [distorted cuboctahedron]", "Sb2": "1 Pd at 2.67 Å, 4 Zn at 2.76 Å and 4 Sr at 3.56 Å"}, "lowest_mixture_of_other_formulas": [{"formula": "Sr2ZnSb2", "space_group": "Ibam", "share_of_atoms": 0.5, "formation_energy_eV_per_atom": -1.023, "structure_is_by_analogy": true}, {"formula": "PdSb2", "space_group": "Pa-3", "share_of_atoms": 0.3, "formation_energy_eV_per_atom": -0.344, "structure_is_from": "the Materials Project"}, {"formula": "PdZn", "space_group": "P4/mmm", "share_of_atoms": 0.2, "formation_energy_eV_per_atom": -0.596, "structure_is_from": "the Materials Project"}], "energy_above_that_mixture_meV_per_atom": 43}, "notes_on_the_results": {"notes": ["The formation energy is relative to fcc Sr (ferromagnetic in r²SCAN, unlike the real metal; the moments lower that metal by about 8 meV per Sr atom), fcc Pd (ferromagnetic in r²SCAN, unlike the real metal; the moments lower that metal by about 10 meV per Pd atom), hcp Zn and rhombohedral Sb.", "No lower state came from starting with parallel spins.", "It has no gap, as the valence and conduction bands overlap, by at least 0.40 eV.", "With spin–orbit coupling it has no gap, as the valence and conduction bands overlap by at least 0.36 eV. Without it there is none, as they overlap by at least 0.40 eV. The two overlaps come from different k-points, so a change in them needn't all be the coupling's."]}, "run_times": {"relaxation_and_ground_state": ["The learned potential PET-MAD, first guess at the structure, which DFT may not use (10 atoms): 11 s on 4 vCPUs (AMD EPYC).", "r²SCAN single point, 5 runs (10 atoms): from 9 s (128 k-points, light settings) to 19 s (384 k-points) on 4 vCPUs (AMD EPYC), summing to 67 s.", "r²SCAN relaxation (10 atoms, 192 k-points, 7 steps): 11 s on 16 vCPUs (AMD EPYC).", "r²SCAN single point with band energies, 2 runs (10 atoms, 196 k-points): 13 s (bands at 103 k-points) and 20 s (bands at 291 k-points) on 16 vCPUs (AMD EPYC).", "r²SCAN single point with band energies, 2 runs (10 atoms, 196 k-points): 19 s (bands at 18 k-points) and 20 s (bands at 39 k-points) on 4 vCPUs (AMD EPYC).", "r²SCAN single point with density of states (10 atoms, 147 k-points, 1,176-point k-mesh for the density of states): 8 s on 16 vCPUs (AMD EPYC).", "r²SCAN+SOC single point with density of states (10 atoms, 147 k-points, 1,176-point k-mesh for the density of states): 43 s on 16 vCPUs (AMD EPYC).", "r²SCAN+SOC single point with band energies (10 atoms, 147 k-points, bands at 14 k-points): 15 s on 16 vCPUs (AMD EPYC).", "Together these used 37 vCPU-minutes."]}}